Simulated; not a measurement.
{"formula": "ThCmO4", "space_group": "I4_1/amd", "property": "altermagnetism and spin splitting", "method": {"name": "r²SCAN", "program": "dft", "known_error": "Its classing of a given order agreed with a second analysis for all 137 antiferromagnets in our tests, so it is as sure as the calculated order and structure."}, "notes": ["In the calculated order, spins are opposed in all of the Cm–Cm pairs at 3.89 Å and in none at 5.50 Å. The real crystal's pattern can be another.", "The values leave out spin–orbit coupling.", "The remaining notes are on the crystal's structure and ground state.", "Nearly all the compounds of Cm from which the hull is built are copies of like elements' compounds, so a missing competing phase is likelier than usual.", "A partly filled 5f shell has several states in r²SCAN, and a calculation can end in one that is up to 0.1 eV per atom above the lowest, with another gap and another ranking of the magnetic orders.", "The moments on curium are the spins alone, without the orbital moment, which opposes the spin and is usually as large or larger. The real moments on curium, and their order, may be quite different, or they may vanish.", "r²SCAN puts the filled 5f levels of curium too high and the empty ones too low, so the real gap may be much wider than r²SCAN's, as it was by 1.5 to 2 eV in our tests of three dioxides.", "r²SCAN can choose the wrong magnetic order, or give one to a crystal that really has none."], "values": {"is_altermagnet": false, "largest_spin_moment_within_a_sphere_μB": 5.86}, "structure": {"origin_choice": 2, "cell": {"a": 5.503, "c": 11.015}, "sites": [["Th", "4a", 0, 0.75, 0.125], ["Cm", "4b", 0, 0.25, 0.375], ["O", "16f", 0.2557, 0, 0]], "relaxed_in": "r²SCAN", "starting_structure": "a guess, made by putting other elements into another crystal's structure, with its cell estimated from like compounds, by learned potentials and a fit to DFT's volumes"}, "ground_state": {"method": "r²SCAN", "program": "dft", "energy_above_hull_meV_per_atom": 22, "magnetic_order": "antiferromagnetic"}, "notes_on_the_results": {"notes": ["It isn't an altermagnet, since an inversion takes one spin's atoms to the other's, which makes the two spins' bands the same at every k-point. None of the orders that were searched is one."]}}